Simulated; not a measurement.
{"formula": "MnPd6Au12", "space_group": "R-3", "property": "orbital make-up of the electronic states", "method": {"name": "r²SCAN, with Löwdin's projections of the states", "program": "our DFT code", "known_error": "In our tests on 61 crystals, our DFT code and VASP agreed within 0.05 eV on a centre and 1 point on a share nine times in ten, but another choice of orbitals often changes a share by 10 to 60% of itself, and typically moves a centre by 0.1 eV, or by 0.3 for an early metal's d and 0.7 for a metal's p."}, "notes": ["Our DFT code projects the states on free atoms' orbitals, made orthogonal by Löwdin's method, and our own script averages over energy, so counts and shares are approximate.", "A shell's centre is the mean energy of the middle 80% of its filled states, over all its element's atoms, and its marks are the means around their 10% and 90% points. Its count includes its share of the bonds, so a formally empty shell has one too.", "Energies are from the Fermi level, and states are counted down to −12 eV. A shell may have gaps between its marks, so its centre is a mean and needn't be a level. Weight in a distant band can pull a mark far out, and the centre too.", "Densities of states are of both spins, and are converged to about 5%, except beside narrow peaks and in dips. Those at the Fermi level are averaged over about 0.1 eV, so beside a steep edge they take in its tail.", "These states are calculated without spin–orbit coupling, which would split Au 5d.", "The remaining notes are on the crystal's structure and ground state.", "r²SCAN can give a metal moments that are too large, or that the real one lacks, and can choose the wrong order."], "caution": "Some of these results are doubtful; see the notes after them.", "values": {"filled_shells": {"Mn 3d": {"electrons_per_atom": 5.4, "centre_eV": -3.18, "lower_mark_eV": -5.3, "upper_mark_eV": -1.3}, "Pd 4d": {"electrons_per_atom": 9.4, "centre_eV": -2.34, "lower_mark_eV": -5.0, "upper_mark_eV": -0.8}, "Au 5d": {"electrons_per_atom": 9.8, "centre_eV": -3.98, "lower_mark_eV": -5.8, "upper_mark_eV": -1.8}}, "states_at_the_fermi_level_per_eV_per_atom": 0.27, "mean_states_per_eV_per_atom_in_ranges_from_the_fermi_level": {"−1.5 to 0 eV": 1.1, "−0.3 to 0 eV": 0.26, "0 to 0.3 eV": 0.26, "0 to 1.5 eV": 0.32}, "shares_at_the_fermi_level_percent": {"Pd 4d": 29, "Au 5d": 19, "Mn 3d": 3, "the rest": 49}, "states_at_the_fermi_level_per_eV_per_atom_of_its_element": {"Mn 3d": 0.14, "Pd 4d": 0.25, "Au 5d": 0.081}}, "structure": {"cell": {"a": 9.756, "c": 11.756}, "sites": [["Mn", "3a", 0, 0, 0], ["Pd", "18f", 0.0336, 0.4435, 0.706], ["Au", "18f", 0.0374, 0.1847, 0.8101], ["Au", "18f", 0.065, 0.8445, 0.4137]], "relaxed_in": "r²SCAN", "starting_structure": "a calculated one from the Alexandria database"}, "ground_state": {"method": "r²SCAN", "program": "our DFT code", "energy_above_hull_meV_per_atom": 60, "magnetic_order": "antiferromagnetic"}, "notes_on_the_results": {"notes": ["Within 1.5 eV of the Fermi level the density of states, per eV and atom and averaged over about 0.1 eV, is highest (1.80) at −1.05 eV. Within 1.5 eV of the Fermi level it is lowest (0.25) at +0.10 eV.", "The rest of the states lies in shells that aren't named, such as most elements' outer s, or in no orbital, as between the atoms. At the Fermi level it is so large that the named shells are a poor description. Most metals' empty p shells aren't projected on, so their neighbours' counts and shares take in part of that weight."]}, "run_times": {"this_property": ["Our DFT code, r²SCAN single point with density of states (38 atoms, 5×5×5 k-mesh, 9×9×9 k-mesh for the density of states, spin-polarised): 16 min on 16 vCPUs (Intel Xeon)."]}}